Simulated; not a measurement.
{"formula": "Th5GeSb4", "space_group": "I4/m", "property": "orbital make-up of the electronic states", "method": {"name": "r²SCAN+rVV10, with Löwdin's projections of the states", "program": "our DFT code", "known_error": "In our tests on 61 crystals, our DFT code and VASP agreed within 0.05 eV on a centre and 1 point on a share nine times in ten, but another choice of orbitals often changes a share by 10 to 60% of itself, and typically moves a centre by 0.1 eV, or by 0.3 for an early metal's d and 0.7 for a metal's p."}, "notes": ["Our DFT code projects the states on free atoms' orbitals, made orthogonal by Löwdin's method, and our own script averages over energy, so counts and shares are approximate.", "A shell's centre is the mean energy of the middle 80% of its filled states, over all its element's atoms, and its marks are the means around their 10% and 90% points. Its count includes its share of the bonds, so a formally empty shell has one too.", "Energies are from the Fermi level, and states are counted down to −12 eV, or −17 for Th 6d, Ge 4s, Ge 4p, Sb 5s and Sb 5p. A shell may have gaps between its marks, so its centre is a mean and needn't be a level. Weight in a distant band can pull a mark far out, and the centre too.", "Densities of states are of both spins, and are converged to about 5%, except beside narrow peaks and in dips. Those at the Fermi level are averaged over about 0.1 eV, so beside a steep edge they take in its tail.", "The rest of the states lies in shells that aren't named, such as most elements' outer s, or in no orbital, as between the atoms. Most metals' empty p shells aren't projected on, so their neighbours' counts and shares take in part of that weight.", "The d shell of Th is wide enough to take in part of the neighbours' states, so its weight in the filled states and at the Fermi level can be too high.", "The f shell of Th is empty in the free atom, so its count is mixed in from other states, and its weight in the filled states and at the Fermi level depends much on the projection.", "These states are calculated without spin–orbit coupling, which would split Sb 5p, Th 5f and Th 6d."], "structure": {"cell": {"a": 9.957, "c": 6.302}, "sites": [["Th", "2a", 0, 0, 0], ["Th", "8h", 0.2152, 0.4024, 0], ["Ge", "2b", 0, 0, 0.5], ["Sb", "8h", 0.0941, 0.6965, 0]], "relaxed_in": "r²SCAN+rVV10", "starting_structure": "a calculated one from the Alexandria database"}, "values": {"filled_shells": {"Th 6d": {"electrons_per_atom": 2.7, "centre_eV": null, "lower_mark_eV": null, "upper_mark_eV": -0.5}, "Th 5f": {"electrons_per_atom": 0.5, "centre_eV": -1.66, "lower_mark_eV": -4.6, "upper_mark_eV": -0.2}, "Ge 4s": {"electrons_per_atom": 1.3, "centre_eV": -8.2, "lower_mark_eV": -8.4, "upper_mark_eV": -7.3}, "Ge 4p": {"electrons_per_atom": 3.0, "centre_eV": -2.06, "lower_mark_eV": -3.5, "upper_mark_eV": -1.4}, "Sb 5s": {"electrons_per_atom": 1.4, "centre_eV": -9.65, "lower_mark_eV": -10.1, "upper_mark_eV": -8.6}, "Sb 5p": {"electrons_per_atom": 3.6, "centre_eV": -2.94, "lower_mark_eV": -4.2, "upper_mark_eV": -1.9}}, "states_at_the_fermi_level_per_eV_per_atom": 0.65, "mean_states_per_eV_per_atom_in_ranges_from_the_fermi_level": {"−1.5 to 0 eV": 0.31, "−0.3 to 0 eV": 0.55, "0 to 0.3 eV": 0.72, "0 to 1.5 eV": 1.51}, "shares_at_the_fermi_level_percent": {"Th 6d": 58, "Th 5f": 29, "Sb 5p": 7, "Ge 4p": 2, "the rest": 4}, "states_at_the_fermi_level_per_eV_per_atom_of_its_element": {"Th 6d": 0.76, "Th 5f": 0.37, "Ge 4s": 0.006, "Ge 4p": 0.12, "Sb 5s": 0.006, "Sb 5p": 0.11}}, "ground_state": {"method": "r²SCAN+rVV10", "program": "our DFT code", "energy_above_hull_meV_per_atom": 9, "magnetic_order": "none"}, "notes_on_the_results": {"notes": ["Part of Th 6d lies far down, among the s bands, which pull its lower mark down to −7.6 eV, and can pull its centre too, which comes out at −2.76 eV, so neither is given as a value.", "Within 1.5 eV of the Fermi level the density of states, per eV and atom and averaged over about 0.1 eV, is highest (4.22) at the upper end of that range. Within 1.5 eV of the Fermi level it is lowest (0.11) at −1.20 eV."]}, "run_times": {"this_property": ["Our DFT code, r²SCAN+rVV10 single point with density of states (10 atoms, 7×7×7 k-mesh, 13×13×13 k-mesh for the density of states): 68 s on 16 vCPUs (Intel Xeon)."]}}